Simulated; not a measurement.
{"material": "amorphous Ti₇₀Zr₂₂Cu₈", "nominal_atomic_percent": {"Cu": 8.0, "Ti": 70.0, "Zr": 22.0}, "how_its_cells_were_made": "The learned potential PET-MAD-S 1.6 cooled 6 melts of about 100 atoms (starting temperature 1500 to 1700 K) at 12 to 120 K/ps, with its pressure corrected to DFT's, to 45% of their starting temperature, and then to 300 K in a few ps. VASP, in r²SCAN at one k-point, without spin, then relaxed each glass's atoms and volume at 0 K. So fast a quench leaves more disorder than a real glass has, and the composition may really crystallise or unmix.", "cells": 6, "density": {"method": "The volume that VASP's r²SCAN gave after the learned potential's quench.", "known_error": "Against 31 measured amorphous metals it was 3% high on average, and its root-mean-square error in a change was 9%.", "g_per_cm3": 5.35}, "resistivity": {"method": "Calculated by the Kubo–Greenwood formula, in r²SCAN without spin, by our plane-wave PAW DFT code, at 500 eV on a shifted 3×3×3 mesh. The formula's delta function is broadened to a half-width of 0.1 eV at 1/e of its height. The cells' conductivities are averaged over the axes and then over the cells. The structure is VASP's relaxed one, with no thermal motion, so the temperature enters only by the Fermi function. Spin–orbit coupling, localisation beyond the cell, and a real sample's impurities, voids and surfaces are left out.", "known_error": "It narrowly missed our bar on 93 measured amorphous metals with under 40% of Mn, Fe and Co. It was about 10% low on average, and the root-mean-square error of the logarithm was 26% (32% among films), against 53% for one constant. By a split made afterwards, the 71 that are based on transition metals give 21% against 28%, with 83% of clearly different pairs in the right order, where our bar is 85%. All ten that measure over 300 µΩ cm came out at 0.4 to 0.7 of that. Only one of the 93 held nitrogen, and none was a boride or phosphide of an early transition metal.", "numerical_tests": "In tests on other cells, a 4×4×4 mesh moved seven resistivities by −2 to +7%. In PBEsol, 200 atoms moved three glasses' by about 1%, and raised a better conductor's by 19%. Our own sum on VASP's matrix elements agreed within 3% in three cells, in r²SCAN and PBEsol.", "cautions": ["Some of these results are doubtful; see the notes after them."], "at_300_k_microohm_cm": 187.0, "its_standard_error_over_the_cells": 2.0, "by_cell_microohm_cm": {"1": 186.0, "2": 187.0, "3": 180.0, "4": 198.0, "5": 185.0, "6": 189.0}, "at_other_broadenings_microohm_cm": {"0.05 eV": 192.0, "0.2 eV": 179.0, "0.4 eV": 165.0}, "notes_on_the_results": {"cautions": ["In cells 2, 4, 5 and 6, the program found no broadening at which the conductivity is level at 300 K.", "Among the checked alloys that were calculated at 100 to 200 µΩ cm, one constant did as well as this method (22%), so a small difference from another such alloy may not be real."]}}, "thermal_conductivity": {"method": "The electrons' part is from the same Kubo–Greenwood sums, in r²SCAN without spin, by our plane-wave PAW DFT code. The vibrations' part is by the harmonic theory of Allen and Feldman, in r²SCAN without spin, by our plane-wave PAW DFT code. That relaxed the atoms of cells 1 and 2 again, and found the force constants by perturbation theory, at 500 eV and Γ with the levels smeared by 0.2 eV. They were interpolated to 4×4×4 wavevectors, and the theory's delta function was given a standard deviation of 0.56 to 0.57 meV. The structure is frozen at every temperature. Anharmonicity and the long free paths of sound waves are left out.", "known_error": "It failed our check on 17 totals from laboratories, with a root-mean-square error of the logarithm of 44%, against 42% for a guess from one resistivity for all. Without one paper's three Fe–Sn films, whose values are indirect, those are 27 and 39%. By a split made afterwards, the seven non-magnetic ones, all bulk glasses of Zr or Pd, give 9 and 15%, but are too few to judge by. The electrons' part has the resistivity's error. In five non-magnetic glasses the vibrations' part was 0.4 to 0.8 of what the measured total leaves after the Wiedemann–Franz law. Only room temperature was compared.", "total_at_300_k_w_per_m_k": 4.71, "electrons_part_at_300_k_w_per_m_k": 3.96, "their_lorenz_number_v2_per_k2": 2.48e-08, "vibrations_part_at_300_k_w_per_m_k": 0.75, "total_by_temperature_w_per_m_k": {"100 K": 1.87, "150 K": 2.63, "200 K": 3.33, "250 K": 4.03, "300 K": 4.71, "400 K": 6.1, "500 K": 7.51, "600 K": 8.96}}, "thermopower": {"method": "The same Kubo–Greenwood sums, in r²SCAN without spin, by our plane-wave PAW DFT code.", "known_error": "It isn't converged in the mesh or the broadening, and halving or doubling that flipped its sign in about a third of 270 alloys. In three papers' nine glasses, eight of them based on Ca or Ga, its sign was right, and its root-mean-square error was 4 µV/K, against 6 for guessing zero. It didn't follow their changes with composition.", "at_300_k_microvolt_per_k": 3.0, "its_standard_error_over_the_cells": 0.9, "at_other_broadenings_microvolt_per_k": {"0.05 eV": 4.1, "0.2 eV": 2.3}}, "density_of_states": {"method": "Our sums over the same levels, in r²SCAN without spin, by our plane-wave PAW DFT code, each broadened by exp(−x²/s²) with s = 0.15 eV, and counting both spins.", "known_error": "It wasn't checked against measurements. A measured Sommerfeld coefficient is larger than the bare one, by the electrons' coupling to vibrations and spins.", "at_the_fermi_level_per_ev_and_atom": 1.2, "bare_sommerfeld_coefficient_mj_per_k2_and_mole_of_atoms": 2.7, "by_depth_below_the_fermi_level_per_ev_and_atom": {"0.5 eV": 1.45, "1 eV": 1.4, "1.5 eV": 1.07, "2 eV": 0.96, "2.5 eV": 0.76, "3 eV": 0.45, "3.5 eV": 1.1, "4 eV": 0.76, "4.5 eV": 0.19, "5 eV": 0.13, "5.5 eV": 0.1, "6 eV": 0.07, "6.5 eV": 0.04, "7 eV": 0.0, "7.5 eV": 0.0, "8 eV": 0.0}}, "thermodynamics": {"method": "Our harmonic sums over the modes of cells 1 and 2, in r²SCAN without spin, by our plane-wave PAW DFT code, at constant volume and with no part for electrons or spins.", "known_error": "They weren't checked against measurements. They leave out anharmonicity, expansion, the glass transition and the configurational entropy.", "heat_capacity_j_per_g_k": {"100 K": 0.264, "150 K": 0.337, "200 K": 0.371, "250 K": 0.389, "300 K": 0.4, "400 K": 0.41, "500 K": 0.416, "600 K": 0.419}, "vibrational_entropy_at_300_k_j_per_k_and_mole_of_atoms": 33.5, "zero_point_energy_mev_per_atom": 31.6}, "notes_on_the_results": {"remarks": ["5 of the 6 melts showed Bragg peaks at first, and ended amorphous only when cooled again, faster."]}, "run_times": ["r²SCAN ground state and Kubo–Greenwood sums in our DFT code, 6 runs (100 atoms): 361 to 406 s each on 16 vCPUs (AMD EPYC).", "r²SCAN relaxation, perturbation theory and Allen–Feldman sums in our DFT code, 2 runs (100 atoms): 985 to 1,004 s each on 16 vCPUs (AMD EPYC)."]}